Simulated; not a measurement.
{"formula": "C14H8Cl2CuO4", "space_group": "P2_1/c", "property": "refractive index and optical absorption", "method": {"name": "r²SCAN+rVV10 by independent particles, moved to HSE06's gap, without excitons, local fields, phonons or spin–orbit coupling", "program": "dft", "known_error": "We have no test on magnets, and in our tests on 54 other crystals with direct gaps over 1.2 eV, it missed the refractive index measured below the gap by 3% on average."}, "notes": ["In a magnet one shift for all transitions is crude, and those within an ion's own shell, which colour many such crystals, are missing. Local fields, which are strong in a molecule or a molecular ion, would lower the index most along its bonds, and can halve the birefringence, though they hardly changed a carbonate's.", "The onsets share the error of HSE06's gap. In our tests on nine magnetic oxides of copper, HSE06's gap was always wider than the measured one, by 1.4 eV on average.", "The remaining notes are on the crystal's structure and ground state.", "r²SCAN binds monovalent Cu in oxides too weakly against divalent Cu and the metal, by about 0.1 eV for each Cu atom in our test against measurement. So it makes Cu₂O unstable against CuO and Cu, though the real one is stable. r²SCAN binds monovalent Cu in halides too weakly against divalent Cu and the metal, by 0.3 to 0.5 eV for each Cu atom in our tests against measurement. So it makes the real CuCl, CuBr and CuI unstable, and halides with less Cu too stable.", "Without a U, the gap in r²SCAN+rVV10 of a compound with moments on an open d shell can be several times too narrow.", "r²SCAN+rVV10 can choose the wrong magnetic order, or give one to a crystal that really has none."], "structure": {"cell": {"a": 13.704, "b": 3.746, "c": 12.273, "beta": 103.59}, "sites": [["Cu", "2a", 0, 0, 0], ["H", "4e", 0.1018, -0.0012, 0.735], ["H", "4e", 0.2497, 0.2089, 0.2466], ["H", "4e", 0.2693, 0.6732, 0.1377], ["H", "4e", 0.4067, 0.6834, 0.5474], ["C", "4e", 0.0968, 0.0732, 0.8199], ["C", "4e", 0.1766, 0.2185, 0.3838], ["C", "4e", 0.18, 0.1108, 0.4965], ["C", "4e", 0.2552, 0.1272, 0.3325], ["C", "4e", 0.2656, 0.5851, 0.0528], ["C", "4e", 0.3366, 0.56, 0.8912], ["C", "4e", 0.3423, 0.666, 0.0022], ["O", "4e", 0.0216, 0.5362, 0.3515], ["O", "4e", 0.1102, 0.1806, 0.5488], ["Cl", "4e", 0.4326, 0.6796, 0.8275]], "relaxed_in": "r²SCAN+rVV10", "starting_structure": "a measured one from the Crystallography Open Database"}, "values": {"refractive_index_at_long_wavelengths": 1.91, "electronic_permittivity": 3.64, "refractive_index_at_589_nm": 1.99, "refractive_index_at_589_nm_by_polarisation": {"along b": 1.79, "at 37° from c": 1.99, "at 23° from a": 2.18}, "birefringence_at_long_wavelengths": 0.358, "birefringence_at_589_nm": 0.39, "abbe_number": 12, "onset_of_direct_absorption_at_1_per_μm_eV": 2.88, "onset_above_band_gap_eV": 0.13, "onset_of_direct_absorption_at_10_per_μm_eV": 3.51, "direct_absorption_at_589_nm_per_μm": 0, "efficiency_of_an_ideal_solar_cell_0.5_μm_thick_by_direct_absorption_percent": 5.2}, "ground_state": {"method": "r²SCAN+rVV10", "program": "dft", "energy_above_hull_meV_per_atom": 288, "magnetic_order": "antiferromagnetic"}, "notes_on_the_results": {"notes": ["Every transition is moved up by 1.21 eV, which makes the least direct gap 2.76 eV, as in HSE06. That is also its band gap, to within 0.02 eV.", "The transition across r²SCAN+rVV10's least direct gap, at Γ, is forbidden or nearly so: its Kane energy 2|p|²/m is under 0.01 eV. The first transition at that point whose mean Kane energy is 1 eV or more lies 2.40 eV higher.", "Some polarisation reaches 1 per μm at 2.85 eV, and at 3.41 eV all of them do, a spread of 0.56 eV. The first polarisation lies at 28° from c and the last at 18° from a, 87° apart. In between, the strongest absorption falls back to 1.4 per μm, at 3.16 eV.", "Up to 10 eV, the mean ε₂, smoothed by 0.1 eV, has peaks of 2.0 at 4.1 eV, 7.3 at 5.3 eV, 2.5 at 6.4 eV and 3.2 at 7.0 eV.", "Sunlight (AM1.5G) offers 3.5 mA/cm² above the band gap of 2.75 eV, of which a film 500 nm thick on a mirror, with no reflection at its front, absorbs 2.3. With only the radiative loss of a perfect absorber with that gap, a film's efficiency would be 5.2%."]}, "run_times": {"this_property": ["HSE06 single point with band energies (58 atoms, 18 k-points, bands at 6 k-points, spin-polarised): 3.0 min on 32 vCPUs (Intel Xeon).", "r²SCAN+rVV10 single point with independent-particle optics (58 atoms, 60 k-points, 30-point k-mesh for the optics, 266 bands, k·p interpolation between the k-points, spin-polarised): 1.8 min on 16 vCPUs (AMD EPYC).", "r²SCAN+rVV10 single point with independent-particle optics (58 atoms, 60 k-points, 1 k-point for the optics, 76 empty bands, spin-polarised): 4.7 min on 16 vCPUs (Intel Xeon).", "Together these used 3.3 vCPU-hours."]}}